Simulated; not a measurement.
{"material": "ZrIr₃ on ZnO(10-10)", "family": "contacts to zinc oxide and gallium oxide", "design": {"semiconductor": "ZnO", "face": "(10-10)", "contact": "ZrIr3"}, "name": "ZrIr₃ on ZnO(10-10)", "semiconductor": "ZnO", "semiconductor_face": "(10-10)", "contact": "ZrIr3", "contact_structure": "relaxed from COD 1523584", "contact_space_group": "Pm-3m", "spin": "none, so any magnetic order is left out", "terminating_element": null, "segregated_element": null, "method": "Periodic cells of alternating semiconductor and contact, each with two interfaces and its own orientation of the contact, which takes the strain. The learned potential PET-MAD chose each cell's endings and arrangement. Our DFT code then relaxed all but the semiconductor's middle in r²SCAN (PAW, 480 eV). A barrier joins r²SCAN's Fermi level to the bulk's HSE06 band edges through the electrostatic potential in that middle, with spin–orbit coupling in the valence edge. It and the interface energy are means of the cell's two interfaces. The interface energy is against the bulk semiconductor and the strained contact, whose strain energy is the learned potential's, at the chemical potentials given, which are in the middle of any range that is left free, and against the pure element for any added atoms. That with no reservoir has each cell at the potentials that favour it least, of those that the two crystals allow. A relaxation has settled once its forces are under 0.12 eV/Å and the next step promises under 0.03 eV, or once they are under 0.35 eV/Å and two steps have gained under 0.03 eV.", "check_against_measurements": {"summary": "This method failed its comparison with measurements on such contacts. Against published electron barriers of 28 contacts on ZnO and β-Ga₂O₃, it was 0.57 eV off (root mean square), and 0.28 eV too low on average. The difference between two contacts was 0.75 eV off, which is worse than the 0.25 eV of predicting none, as it makes barriers vary with the metal far more than measured ones do. Compounds and interface energies are unchecked. That comparison came before the search was made to favour stoichiometric faces, and a rerun of most of its cases was still worse than predicting none. The calculated gaps of ZnO and β-Ga₂O₃ are only 2.50 and 4.19 eV, against a measured 3.35 (as quoted in Allen's thesis, University of Canterbury, 2008) and 4.88 (as quoted by Mock et al., Physical Review B 96, 245205, 2017), so hole barriers are probably too low. So these values are this method's, and aren't known to be a real contact's.", "properties": {}}, "notes": ["every interface is clean and at 0 K; the search lets the outer 3 to 4 Å of each crystal mix, which for a reactive metal can take up most or all of the contact, as that may be only 11 Å thick", "the search is short and can miss the lowest arrangement, and the barriers have no image lowering or band bending", "the k-mesh is shifted to leave out the zone's centre, so states at a band's very edge aren't sampled; a negative barrier means that the Fermi level lies in the band, and its size is rough", "VASP supplied the band edges' small steps from the k-mesh to the true extrema, and the spin–orbit shift", "in choosing the cells, any more or less O than a stoichiometric face has was priced at whichever end of the semiconductor's range of chemical potentials favours it least"], "caution": "Some of these results are doubtful; see the notes after them.", "electron_barrier_eV": -0.46, "hole_barrier_eV": 2.96, "hse06_band_gap_eV": 2.5, "interface_energy_J_per_m2": 0.43, "interface_energy_with_no_reservoir_J_per_m2": 1.79, "values_are": "means over the cells", "cells_without_a_result": 0, "barrier_standard_error_eV": 0.32, "barrier_standard_error_is": "from the difference between a cell's two interfaces", "chemical_potentials_against_the_elements_eV": {"Zn": -1.64, "O": -1.64, "Zr": -1.61, "Ir": -0.54}, "cells": [{"contact_face": "(111)", "contact_strains_percent": [0.3, -6.6], "area_angstrom2": 50.8, "formula": "Ir32O47Zn46Zr15", "electron_barrier_eV": -0.46, "hole_barrier_eV": 2.96, "interface_energy_J_per_m2": 0.43, "rough_electron_barriers_at_the_semiconductors_upper_and_lower_faces_from_the_field_in_its_middle_eV": [-0.78, -0.13], "k_mesh": [6, 4, 1], "largest_force_eV_per_angstrom": 0.219, "relaxation_settled": true, "thickest_mixed_layer_angstrom": 2.1, "contact_atoms": 47, "contact_atoms_over_3.6_angstrom_from_the_semiconductors": 24, "structure_from_the_learned_potential": {"lattice_angstrom": [[0.0, 5.226, 0.0], [-9.716, 0.0, 0.0], [4.532, 2.669, 37.028]], "species": ["Ir", "Ir", "Zr", "Ir", "Ir", "Ir", "Zr", "Ir", "Zn", "Ir", "Zn", "Zr", "O", "Ir", "Zr", "O", "O", "Zr", "Zn", "Zn", "O", "O", "O", "Zn", "O", "O", "Zn", "Zn", "O", "Zn", "O", "O", "Zn", "O", "Zn", "Zn", "Zn", "O", "Zn", "O", "Zn", "O", "Zn", "O", "Zn", "O", "Zn", "O", "Zn", "O", "Zn", "O", "Zn", "O", "Zn", "O", "Zn", "O", "Zn", "O", "Zn", "O", "Zn", "O", "Zn", "O", "Zn", "O", "Zn", "O", "Zn", "O", "Zn", "O", "Zn", "O", "Zn", "O", "Zn", "O", "Zn", "O", "Zn", "O", "Zn", "Zn", "Zn", "O", "O", "O", "Zn", "O", "O", "Zn", "Zn", "O", "Zn", "O", "Zn", "O", "Zr", "O", "O", "O", "Zr", "Zn", "Zn", "Zn", "Zr", "Zr", "Ir", "Ir", "Ir", "Ir", "Ir", "Ir", "Ir", "Ir", "Ir", "Ir", "Ir", "Ir", "Zr", "Zr", "Ir", "Ir", "Zr", "Zr", "Ir", "Ir", "Ir", "Ir", "Ir", "Ir", "Zr", "Zr", "Ir", "Ir", "Ir", "Ir"], "cartesian_positions_angstrom": [[-8.55, 1.521, -14.442], [-1.217, 2.901, -14.37], [-6.107, 2.915, -14.42], [-3.702, 1.592, -14.282], [-3.723, 4.236, -14.33], [-6.062, 0.308, -14.25], [-1.28, 0.277, -14.107], [-8.55, 4.162, -14.181], [-2.639, 2.987, -12.36], [-6.998, 1.669, -12.205], [-7.146, 4.365, -12.092], [-9.497, 2.452, -12.048], [-0.944, 0.688, -11.968], [-4.884, 3.18, -11.603], [-4.963, 0.462, -10.736], [-8.15, 2.805, -10.45], [-1.131, 3.127, -10.422], [-1.518, 5.095, -10.301], [-6.333, 2.751, -9.518], [-3.58, 2.796, -9.521], [-3.204, 0.645, -9.456], [-6.128, 0.653, -9.221], [-0.149, 0.542, -9.11], [-9.451, 2.451, -9.062], [-3.24, 3.239, -7.638], [-6.494, 3.222, -7.59], [-3.28, 5.229, -7.47], [-6.467, 5.201, -7.462], [-9.699, 3.191, -7.347], [-9.712, 5.152, -7.248], [-1.68, 0.605, -6.521], [-8.055, 0.607, -6.515], [-4.872, 2.612, -6.596], [-4.846, 0.634, -6.532], [-1.692, 2.582, -6.542], [-8.004, 2.58, -6.488], [-4.857, -0.001, -4.65], [-4.857, 3.239, -4.734], [-1.63, -0.01, -4.626], [-1.628, 3.238, -4.7], [-8.09, -0.004, -4.619], [-8.09, 3.248, -4.667], [-6.478, 2.62, -3.74], [-6.478, 0.64, -3.74], [-3.239, 2.62, -3.74], [-3.239, 0.64, -3.74], [0.0, 2.62, -3.74], [0.0, 0.64, -3.74], [-3.239, 0.008, -1.87], [-3.239, 3.253, -1.87], [0.0, 0.008, -1.87], [0.0, 3.253, -1.87], [-6.478, 0.008, -1.87], [-6.478, 3.253, -1.87], [-4.858, 2.62, -0.935], [-4.858, 0.64, -0.935], [-1.619, 2.62, -0.935], [-1.619, 0.64, -0.935], [-8.097, 2.62, -0.935], [-8.097, 0.64, -0.935], [-1.619, 0.008, 0.935], [-1.619, 3.253, 0.935], [-8.097, 0.008, 0.935], [-8.097, 3.253, 0.935], [-4.858, 0.008, 0.935], [-4.858, 3.253, 0.935], [-3.239, 2.62, 1.87], [-3.239, 0.64, 1.87], [0.0, 2.62, 1.87], [0.0, 0.64, 1.87], [-6.478, 2.62, 1.87], [-6.478, 0.64, 1.87], [0.0, 0.008, 3.74], [0.0, 3.253, 3.74], [-6.478, 0.008, 3.74], [-6.478, 3.253, 3.74], [-3.239, 0.008, 3.74], [-3.239, 3.253, 3.74], [-1.608, 2.607, 4.61], [-1.614, 0.629, 4.728], [-8.096, 2.613, 4.632], [-8.106, 0.637, 4.677], [-4.872, 2.601, 4.617], [-4.851, 0.626, 4.705], [-8.103, 5.183, 6.474], [-1.594, 5.194, 6.546], [-4.857, 5.177, 6.536], [-8.108, 3.214, 6.534], [-4.884, 3.206, 6.556], [-1.594, 3.216, 6.568], [-3.248, 2.463, 7.155], [-6.505, 0.582, 7.41], [-3.22, 0.577, 7.504], [-6.504, 2.557, 7.492], [-9.685, 2.713, 7.5], [-9.686, 0.5, 7.618], [-6.549, 5.079, 9.167], [-6.662, 3.058, 9.328], [-2.9, 0.069, 9.394], [-0.01, 2.699, 9.473], [-9.598, 0.752, 9.653], [-4.784, 4.925, 9.967], [-7.888, 0.324, 10.542], [-3.695, 2.556, 11.003], [-5.595, 3.146, 11.038], [-9.526, 3.15, 11.412], [-1.68, 0.123, 11.499], [-4.374, 0.554, 11.639], [-7.842, 0.366, 12.731], [-3.037, 2.874, 13.006], [-0.553, 1.612, 13.312], [-7.808, 2.975, 13.382], [-5.446, 4.279, 13.495], [-0.539, 4.249, 13.525], [-5.511, 1.656, 13.559], [-2.964, 0.271, 13.639], [-8.722, 1.619, 15.611], [-1.502, 2.942, 15.654], [-6.373, 0.329, 15.766], [-3.88, 1.642, 15.76], [-3.878, 4.22, 15.789], [-8.719, 4.26, 15.72], [-6.32, 2.949, 15.85], [-1.41, 0.342, 15.862], [-4.715, 2.932, 18.113], [-9.561, 0.304, 18.095], [-4.754, 0.319, 18.036], [-9.581, 2.916, 17.969], [-7.174, 4.24, 18.109], [-2.302, 1.63, 18.091], [-7.164, 1.623, 18.127], [-2.297, 4.226, 18.097], [-3.17, 0.301, 20.346], [-8.001, 2.931, 20.432], [-3.124, 2.896, 20.416], [-8.024, 0.317, 20.438], [-5.576, 1.628, 20.399], [-0.722, 4.222, 20.358], [-5.589, 4.218, 20.4], [-0.712, 1.629, 20.346]]}, "structure_relaxed_in_r2scan": {"lattice_angstrom": [[0.0, 5.226, 0.0], [-9.716, 0.0, 0.0], [4.504, 2.658, 37.085]], "species": ["Ir", "Ir", "Zr", "Ir", "Ir", "Ir", "Zr", "Ir", "Zn", "Ir", "Zn", "Zr", "O", "Ir", "Zr", "O", "O", "Zr", "Zn", "Zn", "O", "O", "O", "Zn", "O", "O", "Zn", "Zn", "O", "Zn", "O", "O", "Zn", "O", "Zn", "Zn", "Zn", "O", "Zn", "O", "Zn", "O", "Zn", "O", "Zn", "O", "Zn", "O", "Zn", "O", "Zn", "O", "Zn", "O", "Zn", "O", "Zn", "O", "Zn", "O", "Zn", "O", "Zn", "O", "Zn", "O", "Zn", "O", "Zn", "O", "Zn", "O", "Zn", "O", "Zn", "O", "Zn", "O", "Zn", "O", "Zn", "O", "Zn", "O", "Zn", "Zn", "Zn", "O", "O", "O", "Zn", "O", "O", "Zn", "Zn", "O", "Zn", "O", "Zn", "O", "Zr", "O", "O", "O", "Zr", "Zn", "Zn", "Zn", "Zr", "Zr", "Ir", "Ir", "Ir", "Ir", "Ir", "Ir", "Ir", "Ir", "Ir", "Ir", "Ir", "Ir", "Zr", "Zr", "Ir", "Ir", "Zr", "Zr", "Ir", "Ir", "Ir", "Ir", "Ir", "Ir", "Zr", "Zr", "Ir", "Ir", "Ir", "Ir"], "cartesian_positions_angstrom": [[-8.559, 1.531, -14.456], [-1.228, 2.922, -14.413], [-6.111, 2.923, -14.44], [-3.71, 1.622, -14.234], [-3.739, 4.273, -14.404], [-6.075, 0.318, -14.281], [-1.278, 0.304, -14.071], [-8.558, 4.177, -14.176], [-2.637, 3.086, -12.393], [-6.991, 1.61, -12.232], [-7.157, 4.324, -12.081], [-9.48, 2.518, -12.056], [-0.914, 0.741, -11.955], [-4.899, 3.122, -11.64], [-4.979, 0.398, -10.735], [-8.186, 2.896, -10.428], [-1.172, 3.166, -10.374], [-1.494, 5.14, -10.289], [-6.356, 2.746, -9.565], [-3.539, 2.786, -9.578], [-3.201, 0.657, -9.454], [-6.135, 0.652, -9.224], [-0.147, 0.587, -9.085], [-9.471, 2.506, -9.056], [-3.234, 3.241, -7.668], [-6.487, 3.215, -7.605], [-3.287, 5.229, -7.494], [-6.472, 5.191, -7.473], [-9.701, 3.212, -7.316], [-9.706, 5.172, -7.247], [-1.691, 0.611, -6.521], [-8.047, 0.617, -6.503], [-4.863, 2.615, -6.624], [-4.845, 0.637, -6.536], [-1.702, 2.588, -6.554], [-7.996, 2.59, -6.499], [-4.855, -0.0, -4.665], [-4.857, 3.237, -4.74], [-1.632, -0.008, -4.638], [-1.63, 3.239, -4.696], [-8.088, -0.005, -4.623], [-8.088, 3.248, -4.663], [-6.478, 2.62, -3.74], [-6.478, 0.64, -3.74], [-3.239, 2.62, -3.74], [-3.239, 0.64, -3.74], [0.0, 2.62, -3.74], [0.0, 0.64, -3.74], [-3.239, 0.008, -1.87], [-3.239, 3.253, -1.87], [0.0, 0.008, -1.87], [0.0, 3.253, -1.87], [-6.478, 0.008, -1.87], [-6.478, 3.253, -1.87], [-4.858, 2.62, -0.935], [-4.858, 0.64, -0.935], [-1.619, 2.62, -0.935], [-1.619, 0.64, -0.935], [-8.097, 2.62, -0.935], [-8.097, 0.64, -0.935], [-1.619, 0.008, 0.935], [-1.619, 3.253, 0.935], [-8.097, 0.008, 0.935], [-8.097, 3.253, 0.935], [-4.858, 0.008, 0.935], [-4.858, 3.253, 0.935], [-3.239, 2.62, 1.87], [-3.239, 0.64, 1.87], [0.0, 2.62, 1.87], [0.0, 0.64, 1.87], [-6.478, 2.62, 1.87], [-6.478, 0.64, 1.87], [0.0, 0.008, 3.74], [0.0, 3.253, 3.74], [-6.478, 0.008, 3.74], [-6.478, 3.253, 3.74], [-3.239, 0.008, 3.74], [-3.239, 3.253, 3.74], [-1.61, 2.612, 4.632], [-1.613, 0.633, 4.723], [-8.095, 2.612, 4.64], [-8.105, 0.639, 4.667], [-4.87, 2.608, 4.64], [-4.851, 0.63, 4.703], [-8.093, 5.183, 6.469], [-1.606, 5.211, 6.559], [-4.836, 5.201, 6.554], [-8.107, 3.217, 6.532], [-4.877, 3.225, 6.565], [-1.601, 3.23, 6.576], [-3.249, 2.503, 7.231], [-6.504, 0.602, 7.413], [-3.215, 0.609, 7.54], [-6.499, 2.576, 7.501], [-9.692, 2.697, 7.483], [-9.672, 0.522, 7.594], [-6.51, 5.112, 9.169], [-6.666, 3.099, 9.332], [-2.867, 0.11, 9.434], [0.032, 2.666, 9.468], [-9.559, 0.73, 9.633], [-4.755, 4.908, 9.973], [-7.837, 0.371, 10.562], [-3.74, 2.483, 11.03], [-5.594, 3.157, 11.036], [-9.597, 3.097, 11.438], [-1.619, 0.12, 11.567], [-4.327, 0.533, 11.65], [-7.86, 0.352, 12.705], [-3.019, 2.865, 13.023], [-0.534, 1.602, 13.426], [-7.804, 2.956, 13.407], [-5.448, 4.285, 13.478], [-0.518, 4.213, 13.57], [-5.522, 1.653, 13.587], [-2.972, 0.264, 13.673], [-8.707, 1.616, 15.758], [-1.478, 2.931, 15.699], [-6.356, 0.311, 15.794], [-3.853, 1.648, 15.778], [-3.876, 4.222, 15.821], [-8.704, 4.267, 15.716], [-6.313, 2.934, 15.875], [-1.398, 0.329, 15.864], [-4.74, 2.936, 18.144], [-9.582, 0.327, 18.129], [-4.765, 0.328, 18.075], [-9.599, 2.945, 18.025], [-7.174, 4.248, 18.133], [-2.319, 1.631, 18.109], [-7.184, 1.631, 18.155], [-2.324, 4.236, 18.108], [-3.208, 0.306, 20.388], [-8.032, 2.934, 20.46], [-3.153, 2.902, 20.43], [-8.064, 0.314, 20.479], [-5.607, 1.632, 20.434], [-0.761, 4.232, 20.392], [-5.634, 4.218, 20.44], [-0.751, 1.63, 20.383]]}}], "notes_on_the_results": {"notes": ["in cell 1 one or more of the contact's atoms have at least four O neighbours, as in their oxide, which the mixed layer's thickness can miss; the barrier is that of this reacted interface", "at electron barriers under 0.37 eV the Fermi level is inside r²SCAN's own conduction band, whose electrons may hold the barrier up", "in its cell the two crystals have mixed, so the interface isn't abrupt: the barrier there is that of the mixed layer found, and not of the contact's own crystal and face, and the interface energy includes the heat of that reaction, as far as this thin cell and short search let it go", "the search could add or remove atoms at the chemical potentials given, as if from a reservoir, and the interface energy includes what that gained; had the two crystals been their only source, with pure elements left over, the same cells would give 1.79 J/m², or less if those elements reacted in turn"]}, "run_times": ["structure search with the learned potential PET-MAD (140 atoms): 846 s on 16 vCPUs (AMD EPYC).", "r²SCAN relaxation in our DFT code (140 atoms): 359 s on 16 vCPUs (AMD EPYC).", "r²SCAN single point in our DFT code (140 atoms): 761 s on 16 vCPUs (AMD EPYC)."]}